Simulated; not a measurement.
{"formula": "ZrSnF6", "space_group": "P2/c", "property": "point defect", "of": {"defect": "F vacancy", "site": ["F", "4g", 0.1074, 0.1955, 0.0262]}, "method": {"name": "DD-RSH-CAM supercell at one k-point, with the atoms held where r²SCAN+rVV10 left them after a search in PBEsol, and corrected for its size", "program": "VASP 6.6.1, with our DFT code for the band gap and the permittivities, and pydefect 0.10.1 for the correction", "known_error": "Seven anion vacancies' levels were 0.2 eV from measured ones on average."}, "notes": ["Charges from +1 to −1 were calculated, in a supercell of 96 atoms whose images lie 10.3 Å apart. There, at one mean-value k-point, away from Γ, VASP relaxed nine defect structures with PBEsol, and then, with r²SCAN+rVV10, the best at each charge that the defect held. A relaxation stops, often at its first step in the second functional, once it is predicted to gain under 4 meV more in the first or 8 meV in the second, and that gain is counted. One that runs out of steps may have up to 50 meV left. The size correction (after Kumagai and Oba) uses a static permittivity of 10 to 26 by axis. Of three sites it is on the one that is lowest at a charge of +1, by 0.01 and 0.44 eV in PBEsol. Its other charges were started only there, and on another site its levels may differ.", "Only the nearest neighbours are listed, so longer bonds may be left out.", "The remaining notes are on the crystal's structure and ground state.", "The gap of a halide in r²SCAN+rVV10 is typically 25 to 35% too narrow, by our tests."], "caution": "Some of these results are doubtful; see the notes after them.", "values": {"host_band_gap_eV": 6.57, "stable_charges": [1, -1], "further_charges_may_be_stable": true, "transition_levels": [{"charges": "+1/-1", "above_valence_band_eV": 5.03, "below_conduction_band_eV": 1.54}]}, "structure": {"cell": {"a": 6.614, "b": 5.128, "c": 7.319, "beta": 120.01}, "sites": [["Zr", "2e", 0, 0.02, 0.25], ["Sn", "2f", 0.5, 0.5294, 0.25], ["F", "4g", 0.1074, 0.1955, 0.0262], ["F", "4g", 0.2351, 0.3075, 0.4157], ["F", "4g", 0.3083, 0.1689, 0.8099]], "relaxed_in": "r²SCAN+rVV10", "starting_structure": "a measured one from the Crystallography Open Database"}, "ground_state": {"method": "r²SCAN+rVV10", "program": "our DFT code", "energy_above_hull_meV_per_atom": 0, "magnetic_order": "none"}, "notes_on_the_results": {"notes": ["VASP then ran DD-RSH-CAM on four of the defect's structures and on the perfect cell, with the atoms held. Those are the states that were stable in r²SCAN or might become so, and the hybrid hasn't tested any other charge. The valence-band top is the perfect cell's highest level, moved by r²SCAN's step from its k-point to the true top, and the gap of 6.6 eV is DD-RSH-CAM's by our DFT code. These values leave out spin–orbit coupling, which narrows the ground state's gap by 0.04 eV. DD-RSH-CAM's share of exact exchange falls from 100% at short range to 32% at long range, which is the inverse of the crystal's electronic permittivity, and is half way between at 0.4 Å. Where a band edge is made of d levels whose shell isn't full, DD-RSH-CAM's gap can be far too wide: by 1 to 3 eV in the monoxides from MnO to NiO (Liu et al., 2020, J. Phys.: Condens. Matter 32, 015502). In our tests it is 0.7 eV too wide in TiO₂, whose shell is empty, and in LiCoO₂, whose cobalt has no moment, it is 6.5 eV where HSE06 gives 4.2.", "As the Fermi level rises through the gap, the defect's charge seems to go from +1 to −1. (+1/−1) lies 5.03 eV above the valence-band top and 1.54 eV below the conduction-band bottom. It takes more than one electron at once, but there the charge 0 lies 0.08 eV higher, so near that a negative U isn't shown.", "Counting from the valence-band top, the study from r²SCAN+rVV10's energies, in HSE06's gap of 5.0 eV, has (+1/0) at 3.49 eV; (0/−1) unsettled at 4.25 eV. That puts (+1/0) 1.54 eV below HSE06's conduction-band bottom. That study's energy at a charge of 0 isn't plain r²SCAN's, whose self-interaction tends to spread a carrier. The trapped electron's energy is taken from its orbital, as calculated in the same structure without that carrier.", "At a charge of +1, its 2 nearest Zr (at first 2.09 to 2.27 Å away) move about 0.2 Å outwards, and its 2 nearest F (at first 2.37 to 2.53 Å away) move about 0.5 Å inwards. At a charge of −1, one Sn atom nearby moves 1.2 Å towards the site, and then has 4 F at 2.32 to 2.55 Å.", "With self-interaction taken out, the study in r²SCAN traps an electron 1.54 eV from the conduction-band bottom, at a charge of 0. Methods can differ by half an eV or more on such a carrier, even on one structure.", "The study in r²SCAN has these doubts, which the hybrid hasn't tested. A separate search, for the crystal's doping limits, found this defect lower, with a formation energy at the valence-band top of 5.69 eV at a charge of −1, though perhaps on another site. So a stable charge or a level may be missing or wrong here.", "The remaining notes are on the crystal's structure and ground state.", "Only estimates put some other structures of this formula higher, so one may still be lower. They rest partly on a stored DFT result in our DFT code's r²SCAN, shifted by a fit to the scale of our DFT code's r²SCAN+rVV10, and partly on a structure that a learned potential relaxed, and DFT didn't."]}, "run_times": {"this_property": ["Our DFT code, r²SCAN DFPT permittivity and Born charges with their ground state (16 atoms, 48 k-points, further k-points of its own for the field's response): 11 s on 16 vCPUs (AMD EPYC).", "Our DFT code, RPA@r²SCAN dielectric matrix at one q-point with its ground state (16 atoms, 4 k-points, 897 empty bands, 150 eV screening cutoff): 22 s on 16 vCPUs (AMD EPYC).", "Our DFT code, DD-RSH-CAM single point (16 atoms, 30 k-points): 46 s on 16 vCPUs (AMD EPYC).", "Our DFT code, DD-RSH-CAM's screened stand-in single point with band energies (16 atoms, 30 k-points, bands at 2 k-points): 61 s on 16 vCPUs (AMD EPYC).", "Our DFT code, r²SCAN single point (16 atoms, 48 k-points): 8 s on 4 vCPUs (AMD EPYC).", "Our DFT code, r²SCAN single point (16 atoms, 180 k-points): 6 s on 16 vCPUs (AMD EPYC).", "Our DFT code, r²SCAN single point with band energies (16 atoms, 48 k-points, bands at 103 k-points): 12 s on 16 vCPUs (Intel Xeon).", "Our DFT code, r²SCAN single point with band energies, 2 runs (16 atoms, 48 k-points): 11 s (bands at 18 k-points) and 12 s (bands at 33 k-points) on 4 vCPUs (AMD EPYC).", "Our DFT code, HSE06 single point with band energies (16 atoms, 30 k-points, bands at 2 k-points): 53 s on 16 vCPUs (AMD EPYC).", "Our DFT code, r²SCAN single point with band energies (16 atoms, 96 k-points, bands at 4 k-points): 9 s on 4 vCPUs (AMD EPYC).", "Our DFT code, r²SCAN DFPT Γ-point phonons, permittivity and Born charges with their ground state (16 atoms, 48 k-points, further k-points of its own for the field's response): 30 s on 16 vCPUs (AMD EPYC).", "pydefect, finite-size charge corrections, 17 runs: 2 to 7 s each on 4 vCPUs, summing to 48 s.", "Its runs, timed or not, include those on the perfect crystal, and the semilocal search for the defect's structures."]}}